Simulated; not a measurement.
{"molecule": "LiF", "what": "The cross section and rate for the ionisation of lithium fluoride by electrons, with its polarisability, in the gas", "formula": "FLi", "about": "Each species is calculated as one molecule in vacuum, in its lowest form found. Molecules are chosen to fill series, and some have never been made.", "series": ["The ions of MF, in the gas", "The ions of LiX, in the gas"], "method": {"structure": "The lowest form found of the neutral, a singlet, from starts that the learned potential OrbMol-v2 proposed. It was relaxed in ωB97X-D3(BJ), in PySCF.", "cross_section": "The binary-encounter-Bethe (BEB) model of Kim and Rudd (Phys. Rev. A 50, 3954), a formula with no fitted constant, on the binding and kinetic energies of Hartree–Fock orbitals from PySCF 2.15.1. Those are in def2-TZVP. The level with the largest share (100%) of the orbital that ωB97X-D3(BJ)'s ion lacks is moved to ωB97M-V's vertical ionisation energy, as is any that lies above that, and the others keep Hartree–Fock's energies, which are often too deep. The rates depend strongly on those levels, so they're rougher than the peak. It's the total over all the ions that a collision gives, but leaves out excitation followed by autoionisation. Orbitals of like energies are listed together.", "on_G₀W₀'s_levels": "The same sum, on ωB97X-D3(BJ)'s orbitals in that basis, with their binding energies from PySCF's G₀W₀ (density-fitted, by analytic continuation), and with no level moved. Each estimates a band of the photoelectron spectrum, without spin–orbit coupling, though beyond about 20 eV a real band often breaks up into satellites. Levels that DFT puts deeper than 40 eV only keep DFT's energies, and are marked so. A level's make-up is Löwdin's, in the free atoms' orbitals.", "dipole_and_polarisability": "ωB97M-V without its VV10 term, in PySCF, with all electrons in x2c-TZVPPall and diffuse functions. The polarisability is the electronic part alone, from the dipole in small static fields."}, "checks_against_measurements": ["On 13 measured peak cross sections of main-group molecules (etchants, CO2 and halides of Si, Ga, Ge and Sn), BEB on Hartree–Fock's levels is off by a mean of 1.54 Å² (20.6%), and it misses the limits that were set beforehand (20% in values, 50% in their differences, and 85% of those with the right sign). Its mean signed error is -9.8%, and its largest is 3.71 Å². Its differences between related molecules are 38% off, and 10 of the 11 that are clearly not zero have the right sign. On those 13, BEB on G₀W₀'s levels is off by 22.7%, and misses the limits too. On 7 more (alcohols, oxides of nitrogen and C2H2), which are too few to judge, the two are off by 12.5% and 20.6%, or 16.1% and 19.5% with a rough value for SiMe4.", "The rates, and the cross sections away from the peak, aren't checked.", "On 240 measured photoelectron bands up to 20 eV, of 50 small closed-shell molecules with no metal (matched in order), G₀W₀ is off by a mean of 0.24 eV (1.6%) and at most 1.0 eV, which passes the limit of 3% that was set beforehand. On 58 measured first bands of closed shells, many with heavy atoms, G₀W₀ is off by a mean of 0.15 eV (1.3%) and at most 0.5 eV, which passes the limit of 3% that was set beforehand. Radicals' aren't checked.", "On 16 measured polarisabilities (of hydrides, halides, three metallocenes and OsO4), ωB97M-V is off by a mean of 0.31 Å³ (3.6%), which passes the limit of 6% that was set beforehand, as do its trends. It had no case like this one, so this counts as unchecked."], "vertical_ionisation_energy_eV": {"ωB97M-V": 11.53, "PBE0-D3(BJ)": 11.45, "r²SCAN-D4": 11.47, "B2GP-PLYP-D3(BJ)": 11.54, "CCSD(T)": 11.53}, "Hartree–Fock_orbitals_[binding_eV,kinetic_eV,electrons]": [[12.8, 78.5, 4, "moved to the ionisation energy"], [13.5, 81.8, 2], [37.3, 105.7, 2], [66.3, 97.7, 2], [710.3, 1013.4, 2]], "BEB_cross_section_Å²": {"12 eV": 0.0466, "15 eV": 0.422, "20 eV": 1.07, "30 eV": 1.91, "50 eV": 2.66, "70 eV": 2.92, "100 eV": 2.99, "200 eV": 2.6, "500 eV": 1.66, "1000 eV": 1.04}, "its_peak": {"eV": 93, "Å²": 2.99}, "BEB_rate_coefficient_for_Maxwellian_electrons_m³_per_s": {"kT = 2 eV": {"value": 5.4e-17, "with_the_methods'_highest_and_lowest_ionisation_energies": [5.4e-17, 5.7e-17]}, "kT = 3 eV": {"value": 5.2e-16, "with_the_methods'_highest_and_lowest_ionisation_energies": [5.2e-16, 5.4e-16]}, "kT = 5 eV": {"value": 3.6e-15, "with_the_methods'_highest_and_lowest_ionisation_energies": [3.6e-15, 3.7e-15]}, "kT = 10 eV": {"value": 1.9e-14, "with_the_methods'_highest_and_lowest_ionisation_energies": [1.9e-14, 2e-14]}}, "on_G₀W₀'s_levels": {"G₀W₀_levels_[binding_eV,kinetic_eV,electrons,make-up]": [[11.3, 78.8, 4, "98% F 2p"], [11.9, 82.9, 2, "98% F 2p"], [32.2, 106.9, 2, "97% F 2s"], [57.2, 97.6, 2, "99% Li 1s", "DFT's"], [668.9, 1012.9, 2, "100% F 1s", "DFT's"]], "BEB_cross_section_Å²": {"12 eV": 0.0804, "15 eV": 0.559, "20 eV": 1.25, "30 eV": 2.14, "50 eV": 2.94, "70 eV": 3.21, "100 eV": 3.27, "200 eV": 2.82, "500 eV": 1.79, "1000 eV": 1.12}, "its_peak": {"eV": 91, "Å²": 3.27}, "BEB_rate_coefficient_for_Maxwellian_electrons_m³_per_s": {"kT = 2 eV": 7.3e-17, "kT = 3 eV": 6.6e-16, "kT = 5 eV": 4.4e-15, "kT = 10 eV": 2.2e-14}, "agreement": "Its first level, at 11.28 eV, is 2% below ωB97M-V's vertical ionisation energy. Its peak is 9% above that on Hartree–Fock's levels, and its rate at kT = 3 eV is 27% above theirs."}, "in_ωB97M-V": {"dipole_moment_D": 6.26, "mean_polarisability_Å³": 1.5}, "atoms_in_ωB97X-D3(BJ)_Å": "Li 0.000 0.000 0.000; F -0.998 -1.198 -0.176", "run_times": ["ωB97X-D3(BJ) relaxations of a neutral species, with its vibrations, and its single points in four functionals and with spin–orbit coupling, and its ions at that structure, its Hartree–Fock orbitals and its dipole in small fields, in PySCF (2 atoms): 26 s on 4 vCPUs (AMD EPYC).", "ωB97X-D3(BJ) single points of a neutral and its cation, with the neutral's Hartree–Fock orbitals and G0W0 levels, in PySCF (2 atoms): 6 s on 4 vCPUs (AMD EPYC)."]}